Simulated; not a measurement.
{"film": "Ni", "face": "Ni(111)", "precursor": "NiCp(NO)", "co_reactants": ["N2O"], "abbreviations": {"CpH": "cyclopentadiene, C5H6", "Cp": "cyclopentadienyl, C5H5"}, "about": "A calculated cycle of thermal atomic layer deposition (ALD), in growth on one face of the film itself, so it says nothing of nucleation on another material. Its values are calculated, and use a measurement only where they say so. The precursor and the process may never have been tried, and volatility wasn't calculated. * marks an adsorbed species, (g) a gas and (s) a solid. Formulas show which atoms are joined, and no multiple bonds.", "caveat": "In rev-vdW-DF2's tests of this slab with Cl, CO and an adatom, a finer k-mesh than the energies' moved an energy of adsorption by up to 0.01 eV (0.8%), a wider cell (where the site was the same) by 0.007 eV (0.4%), and more held layers by 0.01 eV (0.6%), where the percentages are of those energies' mean size. r²SCAN+rVV10 makes the clean slab a stronger magnet than rev-vdW-DF2 does (0.81 μB an atom against 0.65), and can stand apart on it: counted from CH₄ and H₂, it puts a C atom 0.48 eV higher, against at most 0.13 on the pure metals without spin.", "series": ["Thermal ALD on Ni(111) with N2O, in which the metal's precursor changes", "Thermal ALD on Ni(111) from NiCp(NO), in which the co-reactant changes", "Thermal ALD from NiCp(NO) and N2O, in which the film or its face changes"], "conditions": "NiCp(NO) at 10 Pa for 2 s, then N2O at 100 Pa for 10 s, each followed by 5 s in vacuum.", "method": {"slab": "The slab was cut from the crystal at rev-vdW-DF2's lattice (a = 3.497 Å), and is 6.1 Å thick, with its lowest 50% of atoms held. It's a magnet in rev-vdW-DF2, with up to 0.7 μB on an atom, and the learned potentials that proposed its structures take no spin.", "dft": "Plane-wave PAW DFT in our DFT code. Each adsorbed fragment and each step was calculated alone on a slab about 11 to 14 Å wide. Learned potentials proposed poses and paths, and rev-vdW-DF2 gave the structures and the adsorbates' harmonic vibrations. r²SCAN+rVV10, optB88-vdW and RPBE are single points on those. optB88-vdW is close kin to rev-vdW-DF2, so their agreement shows little. RPBE has no dispersion, and can leave a molecule unbound on those structures, which acts as a false barrier to its landing, so its kinetics means little for bulky precursors.", "network": "The steps were listed by rule: the loss of each ligand, the scissions of small fragments, chosen transfers of H and of ligands, and the ways to volatile products. A step outside that list may be faster. A metal complex or silane that any of our cycles doses is taken only in the pose in which it lands, even where a step makes it on the face. Some have a form that is lower by 0.2 to about 2 eV, so such a step can be far too slow. A larger ligand breaks down only by the one or two routes that a rough search with the learned potential PET-MAD found easiest, and takes H in one order. That choice matters: for one Ru precursor, adding other cycles' carbon fragments cut the growth 7 to 600 times, and the precursor's own deposition thousands of times.", "rates": "Harmonic transition-state theory, on the adsorbates' own modes less a saddle's lowest, with those under 50 cm⁻¹ raised to that, and ideal gases with their full entropy. There's no tunnelling, and equivalent paths count once. Diffusion and a molecule's landing in its adsorbed state are assumed to have no barrier. An atom joins or leaves a solid, with no barrier, as a bare adatom. On a flat face a lone one usually lies well above the solid, so the last ligand may leave more easily at a real step or island. A metal atom can also do so with one of the face's O, as at a kink, and in a further run with one halogen. Either can give etching, which may or may not be real. Where DFT's layers of a compound film's own elements, or of Al or Zn, gather into islands, atoms also pass straight between those and the solids, which can speed etching as well as growth, though a step's values are a lone adatom's. Other atoms first have to leave theirs.", "simulation": "Our own mean-field rate equations, with 15 sites a nm² and nothing fitted to measurements, ran from the clean face for up to 100 cycles. Residues can go on building up for thousands, so even a growth that isn't marked as still changing may later fall, or stop. By-products never return, one with a metal, Si or B but no C or H leaves no faster than its vapour pressure in that functional allows (where it isn't also a reactant, and the calculated solids and 100 Pa of O2 can make it up; RPBE's is often many powers of ten above the others', and can give false etching), and the face keeps its structure. In a cycle, residues stay on top and block the face, and a solid that their chemical potentials favour is only noted. The precursor was also run by itself, on the steps that all its cycles on this face share, and once more with its metal's carbides, nitrides, oxides and phosphides free to grow and one atomic layer of the film within reach. Any carbon of its own can also become graphite, with no barrier, in a third such run, and in no other. In those three its own O, and its N except on a nitride, are crowded as its other fragments are. No other solid has a surface of its own, so the model can miss the growth of an oxide that ends a real window. The cycles ended sooner only where they repeated exactly, or were very slow to integrate. Any others are marked as still changing if their deposit varied by over 5% plus 0.005 atoms a nm² in the last 30, unless they swing. A swing's mean can depend on the time steps. Bare foreign adatoms that are under 1e-20 a site name no solid, unless the face also holds islands of them, or bare carbon chains.", "crowding": "A fragment's binding weakens as in DFT's layers of it, or of one with the same two or more atoms other than H, and steeply beyond the densest, which a small cell can make too sharp for a large ligand. Any other, and NH3, is raised by the layer's spreading pressure times its van der Waals footprint, and if it's volatile by at most its binding. Any attraction in DFT's layers is left out, unless single atoms gather into islands. A gas with a calculated vapour pressure counts as volatile above 1e-4 Pa, a sharp switch that can itself start or stop the growth. Only this cycle's own layers lend their curves, so another cycle on this face may crowd the same fragment differently. A molecule that may lie on top of the layer takes almost no room, so one that evaporates slowly can pile up past a layer. A metal complex's saddle is raised as its reactants are, and any other by the mean of its two sides. There are no hydrogen bonds between unlike species, so NH3 and H2O are hindered too much. In 5678 of our rev-vdW-DF2 calculations of a fragment or a saddle in a layer of another, made after this rule was chosen, the mean rise was 0.52 eV, and 0.80 eV by this rule, whose mean error was 0.50 eV (77% of the rises' mean size). 40% of those layers were of O, CO, Cl or F, and 75% on pure metals. A full layer can jam, since a step's products need their whole size in it, which can give a false lack of growth. Growth can be very sensitive to those sizes: making one residue 7% smaller cut one cycle's a hundredfold, and giving fragments that differ only in H their own sizes, in place of one, moved some onsets by over 200 K, in several functionals alike. The model also assumes that H crowds only H, that bare metal atoms crowd only each other, that a co-reactant's own O, N, halogen, Si, B, Al or Zn species crowd only each other (but for O beside a halide or oxide precursor), and that all the rest crowd each other. In DFT's layers those groups do crowd each other. The assumption stands in for a real layer's defects and for reactions on top of it, so the groups' amounts can add up to more than a real face holds. One further run has a single group. Where a layer was calculated in two cells, and its lone fragment binds more strongly in the wider one than in the narrower, that gain is left out, as is any smaller repulsion."}, "checks_against_measurements": ["This model missed our pass mark against published processes (70% of each outcome right, and temperatures within 50 K, better than guessing their median and 75% in order). So did an earlier version, whose cases guided its changes. It ran at its own doses, on flat faces, and is fitted to no case, but wasn't built blind to any. Growth counted, self-limited or not, at any temperature that the paper tried, unless one foreign solid stayed favoured. The figures are rev-vdW-DF2's. Its new cases are too few for a pass. Of 6 processes that grew the metal, it grew it in 3, but all of those are just old cases with one more dose. In 6 that grew an oxide or a nitride, it grew no metal, but nothing else either. For 7 precursors, its temperatures of decomposition were a mean 219 K from the published ones (42% of the absolute temperature; +162 K with its sign), or 120 K (23%; +40 K) if their carbon can become graphite, against 85 K for guessing their median. Many of the published ones are only upper bounds, and one is disputed. On the old cases, which are no test of the changes, it grew the metal in 19 of the 24 that did (RPBE in 4, and rev-vdW-DF2 in 2 if every adsorbate crowds every other), and wrongly in 3 of the 11 that didn't. It was off by 78 K (16%; +58 K) in 18 lowest reported temperatures of growth, against 47 K for guessing, and by 267 K (50%; +255 K) in 8 of decomposition, or 126 K (24%; +37 K) with graphite, against 86 K. Temperatures outside 50 to 650 °C count as those ends, and without graphite 9 of the 15 precursors didn't decompose below 650 °C. Most of the processes that grew the metal burn the ligands of Ru, Rh or Ir, and none confirms the model's growth from a chloride, or of a silicide or an aluminide.", "The model also missed our pass mark on published processes for Co, Cu, Ni, Pt, W and four nitrides, with no silicide or aluminide among them. They were listed beforehand, but the model was then changed after runs on closely related cycles, and a few weren't calculated. In rev-vdW-DF2 it grew the metal in 13 of 15 that did (7 if every adsorbate crowds every other, and 4 in RPBE), though two of those were only a Cu precursor's own decomposition. The count stayed at 13 until more of nitrogen's steps were added, which made it 14, but that came after these results had been seen, so the gain is no test. It grew the metal in just 2 of 12 more that had been set aside as poorer tests. It grew a conducting nitride in 2 of 10 that did, and only from 450 °C. Of 28 that gave an oxide, another nitride or nothing, it wrongly grew the conductor in 11 (4 with that crowding), and nothing in 14. With O₂ or O₃ as the only co-reactant, all 12 processes of Co, Cu, Ni and W really gave oxides, but it gave the metal in 7. It was off by a mean 122 K (23% of the absolute temperature; +89 K with its sign) in 11 lowest reported temperatures of growth, most of all on the nitrides, against 79 K for guessing their median. In 11 temperatures of decomposition, many only bounds and none on Cu or Ni, it was off by 264 K (51%; +264 K), or 135 K (26%; +84 K) with graphite, against 66 K. Those figures count as 650 °C the 2 that didn't grow below that, and the 7 that didn't decompose (1 with graphite).", "Against the tabulated enthalpies of 26 whole reactions of 12 precursors (halides, carbonyls and RuO₄), for each molecule of precursor, the mean absolute error was 1.57 eV (47% of the mean size) in rev-vdW-DF2, 1.59 (47%) in r²SCAN+rVV10, 1.94 (57%) in optB88-vdW and 1.76 (52%) in RPBE. Every one was too far uphill in every method, so the methods' spread doesn't show this error. VASP repeated three of them in all but RPBE, and was a further 0.05 to 0.36 eV uphill (2% to 13% of the error). In rev-vdW-DF2, 93 differences between them of over 0.3 eV (5.1 on average) were 15% off, and 95% had the right sign. So rev-vdW-DF2 missed our pass mark (0.5 eV and 15%). For 3 that burn two precursors' ligands, the mean absolute error was 5.53 eV (8.9% of the mean size) in rev-vdW-DF2, 4.46 (7.1%) in r²SCAN+rVV10, 5.67 (9.1%) in optB88-vdW and 4.88 (7.8%) in RPBE. So rev-vdW-DF2 missed our pass mark (the same).", "Against 15 barriers of small molecules on Ru, Rh, Ir and NiAl, derived from measurements (three are those of functionals that match molecular beams, one of them RPBE), the mean absolute error was 0.41 eV (46% of the mean size) in rev-vdW-DF2, 0.50 (55%) in r²SCAN+rVV10, 0.35 (39%) in optB88-vdW and 0.16 (18%) in RPBE. On average rev-vdW-DF2 put the 7 from the gas 0.56 eV (77%) too low, the 5 splittings on the surface 0.29 eV (31%) too low and the 3 recombinations 0.28 eV (22%) too high. In rev-vdW-DF2, 29 differences between them of over 0.2 eV (0.87 on average) were 58% off, and 86% had the right sign. So rev-vdW-DF2 missed our pass mark (0.2 eV and 25%, with differences under 50% off and 85% right in sign). RPBE met it. Trends between faces are barely tested. No measured case had a halogen, a precursor or a large ligand, or was on Mo or a silicide.", "Against 9 binding energies of H, O and small molecules on Ru, Rh and Ir, derived from measurements, the mean absolute error was 0.33 eV (29% of the mean size) in rev-vdW-DF2, 0.49 (43%) in r²SCAN+rVV10, 0.33 (29%) in optB88-vdW and 0.29 (25%) in RPBE. In rev-vdW-DF2, all of them were too strong. RPBE's error is mostly that of NH₃ and two alkanes, which it binds too weakly or not at all. In rev-vdW-DF2, 7 differences between them of over 0.2 eV (0.61 on average) were 25% off, and 100% had the right sign. So rev-vdW-DF2 missed our pass mark (0.2 eV and 25%, with differences under 50% off and 85% right in sign). Trends between faces are barely tested. No measured case had a halogen, a precursor or a large ligand, or was on Mo or a compound."], "this_network": {"fragments": 91, "steps": {"with a saddle": 152, "with an estimated top": 4}, "layers": 18}, "how_steps_are_given": "Each functional's list is the reaction energy and the barrier (electronic, in eV), and log10 of the rate constant per second at 200, 300 and 400 °C. All are for the bare face, and count from reactants that lie apart, so crowding changes them. A rate is the constant times each reactant's coverage, and a landing's is for one site at its dose's pressure. The bonds and the prefactor are rev-vdW-DF2's, and the prefactor goes with the electronic barrier at 300 °C. The lists of fastest steps rank only scissions, chosen transfers and desorption, and not additions or most other reverse steps, which may be faster.", "cycle": {"simulation": "rev-vdW-DF2's at 400 °C", "outcome": "self-limited growth", "its last cycle's balance for each Ni atom, to two figures, without traces but with side reactions, which an endless supply of gas can make huge": "NiCp(NO)(g) + 6.3 N2O(g) → Ni(s) + 2.1 CO2(g) + 0.45 HCN(g) + 2.4 CO(g) + 1.9 H2(g) + 6.3 N2(g) + 0.47 NO(g) + 0.26 H2O(g)", "route": "One closed route along that cycle's net flows, for one unit of Ni. Others run beside it, so its net reaction needn't be the balance.", "net": {"reaction": "NiCp(NO)(g) + 4 N2O(g) → Ni(s) + 5 CO(g) + 5/2 H2(g) + 9/2 N2(g)", "electronic energy, and free energy at 200, 300 and 400 °C with each gas at 1 bar, in eV": {"rev-vdW-DF2": [-5.4, -11.31, -12.35, -13.4], "r²SCAN+rVV10": [-5.63, -11.55, -12.59, -13.64], "optB88-vdW": [-6.18, -12.1, -13.14, -14.19], "RPBE": [-6.22, -12.14, -13.18, -14.23]}, "agreement": "The functionals agree on the sign at 300 °C, where they differ by up to 0.83 eV, or 6% of its mean size.", "by_other_methods": {"about": "Enthalpy at 298 K, partly from measurement. The gases and the solid's free atoms are in each method, in Gaussians, with rev-vdW-DF2's vibrations. The atoms condense by their elements' measured enthalpies of sublimation (CRC Handbook, 2000), and a compound forms from its elements in rev-vdW-DF2. It has no spin–orbit coupling, whose lowering of a heavy atom would put deposition further downhill. No rate or simulation uses it. Against the tabulated enthalpies of 12 reductions of gaseous halides and oxides by H₂, the mean absolute error was 0.46 eV (20% of the mean size) in ωB97M-V, 0.55 (23%) in ωB97M(2) and 0.35 (15%) in CCSD(T). So ωB97M-V missed our pass mark (0.5 eV and 15%). On the 26 reactions by which the slabs' methods were checked, the mean absolute error was 0.72 eV (21% of the mean size) in ωB97M-V, 0.85 (25%) in ωB97M(2) and 0.32 (9.4%) in CCSD(T). On the 3 that burn ligands, the mean absolute error was 1.68 eV (2.7% of the mean size) in ωB97M-V, 1.68 (2.7%) in ωB97M(2) and 0.32 (2.1%) in CCSD(T) (on the 1 that gave a value). No scored case had Rh or Ir. The double hybrid ωB97M(2) can break down on Ni and Co complexes: it gives 4.0 eV for Ni(CO)4 → Ni + 4 CO, over twice CCSD(T)'s 1.9. No scored case had Co.", "enthalpy_at_25_°C_eV": {"CCSD(T)": -10.94, "ωB97M-V": -12.02, "ωB97M(2)": -10.14}}}, "doses": [{"dose": "NiCp(NO)", "sum": "NiCp(NO)(g) + 4 O* → Ni(s) + 5 CO(g) + 5/2 H2(g) + 1/2 N2(g)", "steps": [{"step": "NiCp(NO)(g) → NiCp(NO)*", "rev-vdW-DF2": [-2.17, 0.0, 3.8, 3.8, 3.7], "r²SCAN+rVV10": [-2.57, 0.0, 3.8, 3.8, 3.7], "optB88-vdW": [-2.23, 0.0, 3.8, 3.8, 3.7], "RPBE": [-0.56, 0.0, 3.8, 3.8, 3.6]}, {"step": "NiCp(NO)* → Ni(Cp)* + NO*", "rev-vdW-DF2": [-0.26, 0.44, 8.9, 9.7, 10.3], "r²SCAN+rVV10": [-0.06, 0.52, 8.1, 9.1, 9.7], "optB88-vdW": [-0.25, 0.44, 8.9, 9.7, 10.3], "RPBE": [-0.53, 0.38, 9.6, 10.3, 10.8], "bonds_at_the_saddle": "Ni–N 2.29 Å", "log10_prefactor": 13.6}, {"step": "Ni(Cp)* → Ni* + (Cp)*", "rev-vdW-DF2": [0.13, 0.41, 8.2, 8.8, 9.2], "r²SCAN+rVV10": [0.18, 0.49, 7.2, 8.0, 8.6], "optB88-vdW": [0.22, 0.5, 7.1, 7.9, 8.5], "RPBE": [0.79, 1.14, 0.3, 2.3, 3.7], "bonds_at_the_saddle": "Ni–C 2.63 Å", "log10_prefactor": 12.3}, {"step": "(Cp)* → CHCHCHCHCH*", "rev-vdW-DF2": [0.52, 0.9, 3.6, 5.2, 6.3], "r²SCAN+rVV10": [0.49, 0.91, 3.6, 5.1, 6.3], "optB88-vdW": [0.61, 0.97, 2.9, 4.6, 5.8], "RPBE": [0.7, 1.02, 2.4, 4.2, 5.4], "bonds_at_the_saddle": "C–C 2.04 Å", "log10_prefactor": 13.2}, {"step": "CHCHCHCHCH* → CHCHCCHCH* + H*", "rev-vdW-DF2": [-0.2, 0.35, 10.6, 11.0, 11.4], "r²SCAN+rVV10": [-0.29, 0.24, 11.8, 12.1, 12.2], "optB88-vdW": [-0.19, 0.39, 10.2, 10.7, 11.1], "RPBE": [-0.16, 0.39, 10.1, 10.7, 11.1], "bonds_at_the_saddle": "C–H 1.65 Å", "log10_prefactor": 14.1}, {"step": "CHCHCCHCH* → CHCHCCHC* + H*", "rev-vdW-DF2": [0.1, 0.72, 6.6, 7.8, 8.6], "r²SCAN+rVV10": [0.14, 0.75, 6.3, 7.5, 8.4], "optB88-vdW": [0.15, 0.77, 6.0, 7.3, 8.2], "RPBE": [0.17, 0.8, 5.7, 7.0, 7.9], "bonds_at_the_saddle": "C–H 1.79 Å", "log10_prefactor": 14.1}, {"step": "CHCHCCHC* → CCHCCHC* + H*", "rev-vdW-DF2": [0.12, 0.75, 6.4, 7.6, 8.4], "r²SCAN+rVV10": [0.19, 0.8, 5.8, 7.1, 8.0], "optB88-vdW": [0.17, 0.81, 5.8, 7.1, 8.0], "RPBE": [0.2, 0.84, 5.4, 6.8, 7.8], "bonds_at_the_saddle": "C–H 1.80 Å", "log10_prefactor": 14.2}, {"step": "CCHCCHC* → CCHC* + CHC*", "rev-vdW-DF2": [0.48, 1.47, -1.6, 1.1, 3.0], "r²SCAN+rVV10": [0.52, 1.54, -2.3, 0.5, 2.5], "optB88-vdW": [0.52, 1.48, -1.6, 1.1, 2.9], "RPBE": [0.51, 1.53, -2.2, 0.6, 2.6], "bonds_at_the_saddle": "C–C 2.15 Å", "log10_prefactor": 14.0}, {"step": "CCHC* → CHC* + C*", "rev-vdW-DF2": [0.23, 1.26, 0.3, 2.6, 4.2], "r²SCAN+rVV10": [0.21, 1.19, 1.1, 3.3, 4.8], "optB88-vdW": [0.25, 1.28, 0.1, 2.5, 4.1], "RPBE": [0.34, 1.33, -0.3, 2.1, 3.8], "bonds_at_the_saddle": "C–C 2.03 Å", "log10_prefactor": 13.8}, {"step": "CHC* → C2* + H*", "times": "2", "rev-vdW-DF2": [0.51, 1.3, 1.0, 3.1, 4.7], "r²SCAN+rVV10": [0.42, 1.28, 1.2, 3.3, 4.8], "optB88-vdW": [0.53, 1.35, 0.4, 2.6, 4.2], "RPBE": [0.57, 1.35, 0.4, 2.7, 4.3], "bonds_at_the_saddle": "C–H 1.46 Å", "log10_prefactor": 14.5}, {"step": "NO* → N* + O*", "rev-vdW-DF2": [-1.03, 1.33, -0.9, 1.5, 3.2], "r²SCAN+rVV10": [-1.31, 1.22, 0.2, 2.4, 4.0], "optB88-vdW": [-1.06, 1.3, -0.6, 1.7, 3.4], "RPBE": [-0.76, 1.55, -3.2, -0.5, 1.5], "bonds_at_the_saddle": "N–O 1.67 Å", "log10_prefactor": 13.1}, {"step": "C2* + O* → CCO*", "times": "2", "rev-vdW-DF2": [-0.54, 1.76, -5.3, -2.1, 0.2], "r²SCAN+rVV10": [-0.28, 1.91, -7.0, -3.5, -1.0], "optB88-vdW": [-0.6, 1.76, -5.4, -2.1, 0.2], "RPBE": [-1.0, 1.76, -5.4, -2.1, 0.2], "bonds_at_the_saddle": "C–O 1.77 Å", "log10_prefactor": 13.4}, {"step": "CCO* → CO* + C*", "times": "2", "rev-vdW-DF2": [-0.28, 0.92, 3.3, 4.9, 6.0], "r²SCAN+rVV10": [-0.11, 1.04, 2.0, 3.9, 5.1], "optB88-vdW": [-0.22, 0.98, 2.6, 4.3, 5.5], "RPBE": [0.0, 1.12, 1.1, 3.1, 4.5], "bonds_at_the_saddle": "C–C 1.82 Å", "log10_prefactor": 13.0}, {"step": "C* + O* → CO*", "times": "3", "rev-vdW-DF2": [-1.17, 1.65, -4.0, -1.0, 1.2], "r²SCAN+rVV10": [-1.05, 1.74, -5.0, -1.8, 0.5], "optB88-vdW": [-1.19, 1.65, -4.0, -1.0, 1.2], "RPBE": [-1.51, 1.6, -3.4, -0.5, 1.6], "bonds_at_the_saddle": "C–O 1.83 Å", "log10_prefactor": 13.6}, {"step": "CO* → CO(g)", "times": "5", "rev-vdW-DF2": [2.01, 2.01, -4.7, -1.1, 1.4], "r²SCAN+rVV10": [2.03, 2.03, -4.9, -1.3, 1.2], "optB88-vdW": [1.93, 1.93, -3.9, -0.4, 2.0], "RPBE": [1.48, 1.48, 1.0, 3.6, 5.4], "log10_prefactor": 16.5}, {"step": "2 N* → N2*", "times": "1/2", "rev-vdW-DF2": [0.0, 1.95, -6.9, -3.3, -0.8], "r²SCAN+rVV10": [-0.1, 2.0, -7.4, -3.7, -1.1], "optB88-vdW": [-0.09, 1.96, -7.0, -3.4, -0.8], "RPBE": [-0.5, 1.91, -6.5, -2.9, -0.5], "bonds_at_the_saddle": "N–N 1.73 Å", "log10_prefactor": 13.9}, {"step": "N2* → N2(g)", "times": "1/2", "rev-vdW-DF2": [0.53, 0.53, 10.0, 10.9, 11.4], "r²SCAN+rVV10": [9.5, 10.4, 11.0], "optB88-vdW": [0.53, 0.53, 10.0, 10.9, 11.4], "RPBE": [0.09, 0.09, 13.0, 13.1, 13.1], "log10_prefactor": 15.6}, {"step": "2 H* → H2*, with no saddle by assumption", "times": "5/2", "note": "Many starts of H2* fell apart as they relaxed on the learned potential PET-MAD, so the simulation lets it split and rejoin with no saddle, beside any path that has one. DFT didn't test that.", "reaction_energy_eV": {"rev-vdW-DF2": 0.82, "r²SCAN+rVV10": 0.85, "optB88-vdW": 0.79, "RPBE": 0.76}}, {"step": "H2* → H2(g)", "times": "5/2", "rev-vdW-DF2": [0.26, 0.26, 11.8, 12.2, 12.4], "r²SCAN+rVV10": [0.35, 0.35, 10.9, 11.4, 11.7], "optB88-vdW": [0.2, 0.2, 12.5, 12.7, 12.9], "RPBE": [0.0, 0.0, 13.0, 13.1, 13.1], "log10_prefactor": 14.4}, {"step": "Ni* → Ni(s)", "reaction_energy_eV": {"rev-vdW-DF2": -1.17, "r²SCAN+rVV10": -1.26, "optB88-vdW": -1.11, "RPBE": -1.05}}]}, {"dose": "N2O", "sum": "4 N2O(g) → 4 N2(g) + 4 O*", "steps": [{"step": "N2O(g) → N2O*", "times": "4", "rev-vdW-DF2": [-0.61, 0.0, 5.1, 5.0, 5.0], "r²SCAN+rVV10": [-0.96, 0.0, 5.1, 5.0, 5.0], "optB88-vdW": [-0.61, 0.0, 5.1, 5.0, 5.0], "RPBE": [0.42, 0.42, -3.0, -2.2, -1.6]}, {"step": "N2O* → N2* + O*", "times": "4", "rev-vdW-DF2": [-2.68, 0.09, 11.8, 11.9, 12.1], "r²SCAN+rVV10": [-2.68, 0.01, 12.6, 12.6, 12.6], "optB88-vdW": [-2.78, 0.08, 11.9, 12.0, 12.1], "RPBE": [-2.91, 0.12, 11.4, 11.6, 11.8], "bonds_at_the_saddle": "N–O 1.41 Å", "log10_prefactor": 12.7}, {"step": "N2* → N2(g)", "times": "4", "values": "as above"}]}]}, "competing_reactions": {"fastest_steps_of_each_reactant_and_ligand": {"NiCp(NO)*": [{"step": "NiCp(NO)* → Ni(Cp)* + NO*", "values": "as above"}, {"step": "NiCp(NO)* → Ni(NO)* + (Cp)*", "note": "Its top isn't a converged saddle, but is held where a learned potential's was.", "rev-vdW-DF2": [-0.12, 6.8, 7.7, 8.4], "r²SCAN+rVV10": [-0.04, 0.76, 5.0, 6.3, 7.1], "optB88-vdW": [-0.01, 0.73, 5.3, 6.5, 7.3], "RPBE": [0.45, 1.37, -1.5, 0.9, 2.6], "log10_prefactor": 12.9}, {"step": "NiCp(NO)* → Ni(cyclo[CCHCHCHCH])(NO)* + H*", "rev-vdW-DF2": [-0.58, 0.76, 6.3, 7.5, 8.3], "r²SCAN+rVV10": [-0.47, 0.86, 5.3, 6.6, 7.6], "optB88-vdW": [-0.4, 0.89, 5.0, 6.4, 7.4], "RPBE": [0.21, 1.11, 2.7, 4.4, 5.7], "bonds_at_the_saddle": "C–H 1.61 Å", "log10_prefactor": 14.2}, {"step": "NiCp(NO)* → NiCp(NO)(g)", "rev-vdW-DF2": [2.17, 2.17, -5.4, -1.5, 1.2], "r²SCAN+rVV10": [2.57, 2.57, -9.6, -5.0, -1.7], "optB88-vdW": [2.23, 2.23, -6.1, -2.0, 0.8], "RPBE": [0.56, 0.56, 11.8, 12.7, 13.1], "log10_prefactor": 17.6}], "N2O*": [{"step": "N2O* → N2* + O*", "values": "as above"}, {"step": "N2O* → N2O(g)", "rev-vdW-DF2": [0.61, 0.61, 10.2, 11.3, 12.0], "r²SCAN+rVV10": [0.96, 0.96, 6.4, 8.2, 9.4], "optB88-vdW": [0.61, 0.61, 10.1, 11.2, 12.0], "RPBE": [-0.42, 0.0, 13.0, 13.1, 13.1], "log10_prefactor": 16.6}, {"step": "N2O* → NO* + N*", "rev-vdW-DF2": [-1.65, 0.34, 9.8, 10.4, 10.9], "r²SCAN+rVV10": [-1.28, 0.63, 6.8, 7.9, 8.7], "optB88-vdW": [-1.63, 0.37, 9.5, 10.2, 10.7], "RPBE": [-1.65, 0.28, 10.5, 11.0, 11.4], "bonds_at_the_saddle": "N–N 1.61 Å", "log10_prefactor": 13.4}], "(Cp)*": [{"step": "(Cp)* → CHCHCHCHCH*", "values": "as above"}, {"step": "(Cp)* → cyclo[CCHCHCHCH]* + H*", "rev-vdW-DF2": [0.67, 1.19, 2.2, 4.2, 5.6], "r²SCAN+rVV10": [0.68, 1.25, 1.6, 3.7, 5.1], "optB88-vdW": [0.72, 1.24, 1.6, 3.7, 5.2], "RPBE": [0.74, 1.28, 1.2, 3.4, 4.9], "bonds_at_the_saddle": "C–H 1.89 Å", "log10_prefactor": 14.7}, {"step": "(Cp)* + O* → cyclo[CCHCHCHCH]* + OH*", "rev-vdW-DF2": [0.9, 1.54, -1.9, 0.7, 2.5], "r²SCAN+rVV10": [0.72, 1.34, 0.2, 2.5, 4.0], "optB88-vdW": [0.9, 1.58, -2.4, 0.3, 2.2], "RPBE": [0.92, 1.59, -2.5, 0.2, 2.2], "bonds_at_the_saddle": "C–H 1.52 Å, H–O 1.18 Å", "log10_prefactor": 14.2}], "NO*": [{"step": "NO* → N* + O*", "values": "as above"}, {"step": "NO* → NO(g)", "rev-vdW-DF2": [2.66, 2.66, -10.9, -6.1, -2.8], "r²SCAN+rVV10": [2.56, 2.56, -9.8, -5.2, -2.0], "optB88-vdW": [2.6, 2.6, -10.2, -5.5, -2.3], "RPBE": [1.96, 1.96, -3.5, 0.0, 2.5], "log10_prefactor": 17.3}]}, "the_precursor_alone": {"about": "One dose and purge of the precursor on the clean face at 400 °C, in rev-vdW-DF2's simulation.", "gases_given_off_less_taken_up_per_nm2": {"H2(g)": 4.8, "NiCp(NO)(g)": -3.5, "NO(g)": 3.5, "C2H2(g)": 0.11, "CO(g)": 0.035, "N2(g)": 0.014, "CpH(g)": 0.0079}, "left_on_each_nm2": {"CCHCHC*": 1.8, "CCHCCHC*": 0.94, "CCHC*": 0.83, "CHCCHC*": 0.72}, "one_of_its_routes": "NiCp(NO)(g) → Ni(s) + CCHCCHC* + 3/2 H2(g) + NO(g)", "steps": [{"step": "NiCp(NO)(g) → NiCp(NO)*", "values": "as above"}, {"step": "NiCp(NO)* → Ni(Cp)* + NO*", "values": "as above"}, {"step": "Ni(Cp)* → Ni* + (Cp)*", "values": "as above"}, {"step": "(Cp)* → CHCHCHCHCH*", "values": "as above"}, {"step": "CHCHCHCHCH* → CHCHCCHCH* + H*", "values": "as above"}, {"step": "CHCHCCHCH* → CHCHCCHC* + H*", "values": "as above"}, {"step": "CHCHCCHC* → CCHCCHC* + H*", "values": "as above"}, {"step": "NO* → NO(g)", "values": "as above"}, {"step": "2 H* → H2*, with no saddle by assumption", "times": "3/2", "values": "as above"}, {"step": "H2* → H2(g)", "times": "3/2", "values": "as above"}, {"step": "Ni* → Ni(s)", "values": "as above"}]}, "by_thermodynamics": {"about": "Each reactant's most favourable overall reaction by itself or with the film, whatever its rate, among the calculated solids and this network's gases, by rev-vdW-DF2's free energy at 300 °C.", "NiCp(NO)": {"reaction": "NiCp(NO)(g) → Ni(s) + 13/4 C(s) + 1/2 CO2(g) + 1/2 N2(g) + 5/4 CH4(g)", "electronic energy, and free energy at 200, 300 and 400 °C with each gas at 1 bar, in eV": {"rev-vdW-DF2": [-4.15, -4.89, -5.03, -5.16], "r²SCAN+rVV10": [-4.46, -5.2, -5.34, -5.47], "optB88-vdW": [-4.29, -5.02, -5.16, -5.29], "RPBE": [-3.62, -4.35, -4.49, -4.63]}, "agreement": "The functionals agree on the sign at 300 °C, where they differ by up to 0.85 eV, or 17% of its mean size."}, "N2O": {"reaction": "Ni(s) + N2O(g) → NiO(s) + N2(g)", "electronic energy, and free energy at 200, 300 and 400 °C with each gas at 1 bar, in eV": {"rev-vdW-DF2": [-1.77, -1.77, -1.76, -1.76], "r²SCAN+rVV10": [-2.92, -2.92, -2.91, -2.91], "optB88-vdW": [-2.06, -2.06, -2.05, -2.05], "RPBE": [-1.43, -1.43, -1.42, -1.42]}, "agreement": "The functionals agree on the sign at 300 °C, where they differ by up to 1.49 eV, or 73% of its mean size."}}, "decomposition_in_the_gas": {"method": "Single points in Gaussian bases in our DFT code, on PBE0-D3(BJ) structures, for the single steps that a search with the learned potential OrbMol-v2 found likeliest. Saddles have transition-state theory's rates, and bonds that break without one a ceiling, from rejoining at every collision. The rates are for 10 Pa of the vapour in 100 Pa of N2, and are forward ones alone, so less is lost where the products rejoin. Surfaces, chains and routes of several steps aren't counted, and can be far faster. Against 5 measured rates of silanes' and aluminium alkyls' eliminations at high pressure, the rates were off by a mean factor of 18.1 in ωB97M-V, 19.8 in PBE0-D3(BJ) and 86.0 in r²SCAN-D4. As free-energy barriers, in ωB97M-V, 8 differences between them of over 0.2 eV (0.68 on average) were 29% off, and 100% had the right sign. So ωB97M-V missed our pass mark (tenfold, with differences under 50% off and 85% right in sign). No transition metal's rate was checked, nor the slowing at low pressure. These rates aren't in the simulation.", "NiCp(NO)": {"fastest_at_400_°C": "NiCp(NO) → NiCp + NO", "doubts": ["Some of these results are doubtful; see the notes after them."], "log10 of a ceiling on the calculated channels' forward rate per second at 200, 300 and 400 °C": {"ωB97M-V": [-5.5, -1.3, 1.3], "PBE0-D3(BJ)": [-10.2, -5.0, -1.4], "r²SCAN-D4": [-22.2, -14.8, -9.7], "ωB97M(2)": [-17.9, -11.3, -6.7], "CCSD(T)": [-17.3, -10.8, -6.3]}, "notes_on_the_results": {"doubts": ["ωB97M-V's energy of NiCp(NO) → NiCp + NO is 108 kJ/mol below CCSD(T)'s 351 (both electronic), so the main value is unsure."]}}, "N2O": {"fastest_at_400_°C": "N2O → N2 + O", "doubts": ["Some of these results are doubtful; see the notes after them."], "log10 of a ceiling on the calculated channels' forward rate per second at 200, 300 and 400 °C": {"ωB97M-V": [-8.2, -5.2, -3.2], "PBE0-D3(BJ)": [-12.3, -8.5, -5.9], "r²SCAN-D4": [-14.2, -10.2, -7.3], "ωB97M(2)": [-8.5, -5.5, -3.4], "CCSD(T)": [-7.4, -4.6, -2.6]}, "notes_on_the_results": {"doubts": ["The fastest channel, N2O → N2 + O, needs a change of spin, so its real rate may be lower by many powers of ten."]}}}}, "simulated_growth": {"about": "Simulated every 25 °C. Growth is the metal's atoms a nm² in the last cycle, and counts from 0.15. It's unlimited, as in chemical vapour deposition, if it's over 30 or if a dose of the precursor by itself still deposits over a quarter as much after 200 to 1,900 s of it, on the shared steps, which lack any traps or routes that this cycle's add. That deposit may then still be changing, by tenfold or more. What one reactant deposits otherwise is named at about that share, and etching is a net loss of the metal. Such rates assume an endless supply of gas. Self-limited growth needn't be saturated, since the cycle may clear the residues that stop a reactant by itself. A window is where growth is self-limited, the metal's share of the deposit is within 9 at.% of the film's, the precursor doesn't go on depositing with its residues, and no foreign solid is named. One is named only if it's favoured at the end of every dose (in unlimited growth, of the precursor's), among the elements and the incomplete set of compounds, nearly all binary, that were calculated. The face also has to hold over one atom a nm² of each of its foreign elements, even if only in whole ligands, so a solid may be favoured within a window too. Of several, the one that gains most for each of its atoms is named, though another may be more stable. Where the cycles swing, and no solid passes that test in all of them, one that passes it in over half of them is named. Wherever growth passed those tests as self-limited, up to five cycles were also run with the precursor's dose 100 times as long, and likewise with that of any co-reactant with Al or Zn. The precursor's part of a deposit is its metal, and that co-reactant's is all the rest. Unless that part was then under 4.5 atoms a nm², or under 7.5 times the usual growth, whole runs followed with the dose 10 and 100 times as long, and one that swings gives its mean. A rise from one length to the next is steep if each usual dose's length adds over 0.15 atoms a nm², and over a quarter of the usual growth. Growth doesn't count as self-limited where that part passes 45 atoms a nm² (80 for the precursor on a metal, with a co-reactant of Si or B, or with one of Al or Zn where the precursor alone deposits under 0.15) with or after a steep rise, even if it then levels off. Where the hundredfold dose gave under 45, but over 13.5 and over 22.5 times the usual growth, a dose 1,000 times as long was run too, which counts only if its own rise is steep. All those runs start from the clean face, which a longer dose can poison sooner, so a rise can be missed. The amounts are given up to 400 °C, and not for the further runs. All four functionals put every checked deposition from a halide, a carbonyl or RuO4 too far uphill, by about half of its enthalpy's mean size, so a lack of growth, or etching, may be false even where they agree.", "doubt": "With no Hubbard U, rev-vdW-DF2 forms NiO from its elements with a static energy of -1.50 eV, 40% less in size than r²SCAN+rVV10's -2.51, so it may miss an oxide. The precursor's carbon has no sink in the model's main runs, so any that stays shuts the face, and limits the growth by assumption. A lack of deposition by the precursor alone, or a window's upper end, is therefore no sign that it's stable. In the other limit, if its carbon can also become graphite with no barrier, which may be too easy, the precursor alone first goes on depositing at 300 °C in rev-vdW-DF2. Only bare C atoms and chains become graphite, so any other fragments can jam the face, and delay that by over 100 K. At 275 °C in rev-vdW-DF2; 300 °C in optB88-vdW the cycles don't settle, but swing, and their mean is given. Such swings need the model's uniform layer, and may not be real.", "rev-vdW-DF2": {"outcomes": {"50 to 250 °C": "no growth of Ni, with solid C favoured", "275 to 300 °C": "self-limited growth, with solid C favoured", "325 to 350 °C": "self-limited growth, with solid Ni3N (which is unstable to its elements at 300 °C, and so stands for an impure film) favoured", "375 to 550 °C": "self-limited growth", "575 to 625 °C": "growth; the deposit rises steeply with a longer dose of NiCp(NO), to several layers", "650 °C": "unlimited growth, with solid C favoured"}, "°C": [100, 150, 200, 250, 300, 350, 400], "Ni in a cycle": [0, 0, 0, 0.009, 3.7, 4.1, 4.7], "Ni from the precursor alone, with no sink for its carbon": [0, 0, 0, 0, 0, 0, 0.005], "Ni from the precursor alone, if its residues can form solids, and its carbon graphite, with no barrier": [0, 0, 0, 0.007, 2.0, 4.2, 8.6], "where_the_layer_swings_from_cycle_to_cycle_so_that_the_last_ones'_mean_is_given": "275 to 300 °C", "C left in broken ligands by its first dose": [7.3, 8.4, 10, 12, 14, 17, 17], "at_250_°C_where_the_cycles_give_no_growth": {"left_on_each_nm2": {"O*": 8.8, "CHCCHC*": 2.6, "CCHCCHC*": 1.2, "CCHC*": 0.34}, "most_limiting_step": "CCHC* → CHC* + C*, in the dose and purge of N2O. Its barrier on the bare face is 1.26 eV. Made ten times faster both ways, it raises the growth a few cycles later from 0.0089 to 0.018, the most of 25 tried that pile up no residue. Over the last 20 of 200 more cycles the mean growth is 0.018 with that haste, and 0.0087 without."}}, "r²SCAN+rVV10": {"outcomes": {"50 to 225 °C": "no growth of Ni, with solid C favoured", "250 °C": "self-limited growth, with solid C favoured", "275 to 375 °C": "self-limited growth, with solid NiO favoured", "400 to 500 °C": "self-limited growth", "525 to 600 °C": "growth; the deposit rises steeply with a longer dose of NiCp(NO), to several layers", "625 to 650 °C": "unlimited growth, with solid C favoured"}, "°C": [100, 150, 200, 250, 300, 350, 400], "Ni in a cycle": [0.006, 0, 0, 3.8, 4.3, 4.2, 4.6], "Ni from the precursor alone, with no sink for its carbon": [0, 0, 0.0073, 0, 0, 0, 0.0079], "Ni from the precursor alone, if its residues can form solids, and its carbon graphite, with no barrier": [0, 0, 0.0084, 0, 4.9, 4.8, 15], "C left in broken ligands by its first dose": [7.8, 7.5, 8.3, 11, 18, 18, 18], "at_225_°C_where_the_cycles_give_no_growth": {"left_on_each_nm2": {"O*": 9.1, "CCHCCHC*": 2.7, "CHCCHC*": 0.89, "CCHC*": 0.063}, "most_limiting_step": "CHC* → C2* + H*, in the dose and purge of N2O. Its barrier on the bare face is 1.28 eV. Made ten times faster both ways, it raises the growth a few cycles later from 0.038 to 0.099, the most of 27 tried that pile up no residue. Over the last 20 of 200 more cycles the mean growth is 0.072 with that haste, and 0.032 without."}}, "optB88-vdW": {"outcomes": {"50 to 275 °C": "no growth of Ni, with solid C favoured", "300 °C": "self-limited growth, with solid C favoured", "325 to 525 °C": "self-limited growth", "550 to 600 °C": "growth; the deposit rises steeply with a longer dose of NiCp(NO), to several layers", "625 to 650 °C": "unlimited growth, with solid C favoured"}, "°C": [100, 150, 200, 250, 300, 350, 400], "Ni in a cycle": [0, 0, 0, 0.013, 1.2, 4.3, 4.9], "Ni from the precursor alone, with no sink for its carbon": [0, 0, 0, 0, 0, 0, 0], "Ni from the precursor alone, if its residues can form solids, and its carbon graphite, with no barrier": [0, 0, 0, 0, 0.023, 4.1, 7.9], "earlier_cycles_that_did_grow_where_the_last_doesn't,_if_ten_or_more": {"50 °C": 10}, "where_the_layer_swings_from_cycle_to_cycle_so_that_the_last_ones'_mean_is_given": "300 °C", "C left in broken ligands by its first dose": [7.5, 9.2, 11, 12, 16, 18, 18], "at_275_°C_where_the_cycles_give_no_growth": {"left_on_each_nm2": {"O*": 8.1, "CCHCCHC*": 1.9, "CHCCHC*": 1.6, "CCHC*": 0.34}, "most_limiting_step": "CCHC* → CHC* + C*, in the dose and purge of N2O. Its barrier on the bare face is 1.28 eV. Made ten times faster both ways, it raises the growth a few cycles later from 0.076 to 0.12, the most of 39 tried that pile up no residue. Over the last 20 of 200 more cycles the mean growth is 0.12 with that haste, and 0.076 without."}}, "RPBE": {"outcomes": {"50 to 350 °C": "no growth of Ni, with solid C favoured", "375 °C": "self-limited growth, with solid C favoured", "400 to 650 °C": "self-limited growth, with solid C favoured; the precursor by itself deposits more if its residues can form Ni3C (which is unstable to its elements at 300 °C, and so stands for an impure film)"}, "°C": [100, 150, 200, 250, 300, 350, 400], "Ni in a cycle": [0, 0, 0.0055, 0, 0.024, 0.14, 0.47], "Ni from the precursor alone, with no sink for its carbon": [0.0054, 0, 0, 0, 0, 0.018, 0.01], "the same if its residues can form solids": [0.0054, 0, 0, 0.013, 0, 0.028, 0.25], "Ni from the precursor alone, if its residues can form solids, and its carbon graphite, with no barrier": [0.0054, 0, 0.021, 0.036, 0.24, 1.7, 7.5], "atoms a nm² in a cycle with longer doses of NiCp(NO)": {"400 °C": {"times as long": [1, 10, 100], "Ni": [0.47, 1.4, 7.5]}}, "still_changing_in_the_last_cycle": "225 °C", "C left in broken ligands by its first dose": [0.032, 0.86, 4.3, 4.9, 6.8, 9.4, 8.8], "at_350_°C_where_the_cycles_give_no_growth": {"left_on_each_nm2": {"C2*": 2.1, "CCHCCHC*": 0.58, "CCHCHC*": 0.38, "CCHC*": 0.31}, "most_limiting_step": "N2O* → N2* + O*, in the dose and purge of N2O. Its barrier on the bare face is 0.12 eV. Made ten times faster both ways, it raises the growth a few cycles later from 0.14 to 0.37, the most of 25 tried that pile up no residue. Over the last 20 of 200 more cycles the mean growth is 0.37 with that haste, and 0.14 without."}}, "rev-vdW-DF2, if every adsorbate crowds every other": {"50 to 275 °C": "no growth of Ni, with solid C favoured", "300 °C": "self-limited growth, with solid C favoured", "325 °C": "no growth of Ni, with solid C favoured", "350 °C": "self-limited growth, with solid C favoured", "375 to 650 °C": "self-limited growth"}}, "one_simulated_cycle": {"about": "Cycle 4 of rev-vdW-DF2's simulation at 400 °C, on each nm². Only the largest amounts are given.", "doses": [{"dose": "NiCp(NO)", "gases_given_off_less_taken_up": {"CO(g)": 7.5, "H2(g)": 7.5, "NiCp(NO)(g)": -4.7, "HCN(g)": 1.9, "CO2(g)": 1.6, "NO(g)": 1.5, "H2O(g)": 1.2}, "left_after_its_purge": {"C2*": 2.1, "CCHCCHC*": 0.96, "CCHC*": 0.45, "CCHCHC*": 0.35, "CHCCHC*": 0.24, "C*": 0.062}}, {"dose": "N2O", "gases_given_off_less_taken_up": {"N2O(g)": -29, "N2(g)": 28, "CO2(g)": 8.2, "CO(g)": 3.6, "H2(g)": 1.7, "NO(g)": 0.67, "HCN(g)": 0.24}, "left_after_its_purge": {"O*": 8.8, "CN*": 0.94}}]}, "simulated_window_up_to_400_°C": {"rev-vdW-DF2": "375 to 400 °C", "r²SCAN+rVV10": "400 °C", "optB88-vdW": "325 to 400 °C", "RPBE": "none", "agreement": "The functionals disagree on whether there is one.", "rev-vdW-DF2, if every adsorbate crowds every other": "375 to 400 °C", "what the precursor's own deposition leaves of each window if its carbon can also become graphite with no barrier": {"rev-vdW-DF2": "none", "r²SCAN+rVV10": "none", "optB88-vdW": "none"}, "caveat": "Within rev-vdW-DF2's window, a long dose of the precursor by itself favours solid C. It might go on decomposing on that solid, which the model can't show, so a real window may end far lower.", "solids_within_a_cycle": "At 400 °C rev-vdW-DF2 favours solid C after NiCp(NO), by 1.20 eV an atom. The model keeps such atoms on top, for another dose to remove, so a real film may be less pure, or that solid.", "self-limited growth, without the window's other conditions": {"rev-vdW-DF2": "275 to 400 °C", "r²SCAN+rVV10": "250 to 400 °C", "optB88-vdW": "300 to 400 °C", "RPBE": "375 to 400 °C"}}}